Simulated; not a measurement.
{"formula": "Ag13Au3", "space_group": "Amm2", "property": "plasma frequency and Fermi velocity", "method": {"name": "r²SCAN", "program": "The DFT code and BoltzTraP2 26.3.1", "known_error": "In our tests on 28 metals, its plasma frequencies missed the measured ones by 13% in the median and were mostly too high, most of all in the magnets Fe and FeSn, at 1.7 and 2.6 times the measured."}, "notes": ["BoltzTraP2 interpolated the bands from 16912 irreducible k-points. The sums over the Fermi surface are at 300 K, without spin–orbit coupling. The plasma frequency is Drude's, unscreened. All electrons are taken to have one mean free path λ, which isn't calculated. Correlations that make electrons heavier are left out."], "values": {"plasma_frequency_eV": 7.9, "rms_fermi_velocity_1e5_m_per_s": 12.7, "resistivity_times_mean_free_path_1e-16_ohm_m2": 10.3, "lowest_plasma_frequency_eV": 7.64, "highest_plasma_frequency_eV": 8.09, "resistivity_times_mean_free_path_along_best_axis_1e-16_ohm_m2": 9.87, "resistivity_times_mean_free_path_along_worst_axis_1e-16_ohm_m2": 10.8}, "structure": {"cell": {"a": 8.233, "b": 8.203, "c": 8.208}, "sites": [["Ag", "2a", 0, 0, 0.0004], ["Ag", "2a", 0, 0, 0.5001], ["Ag", "2b", 0.5, 0, 0], ["Ag", "4c", 0.2498, 0, 0.2501], ["Ag", "4d", 0, 0.2496, 0.2502], ["Ag", "4e", 0.5, 0.2497, 0.2497], ["Ag", "8f", 0.2498, 0.2498, 0.0003], ["Au", "2b", 0.5, 0, 0.4987], ["Au", "4c", 0.2495, 0, 0.7507]], "relaxed_in": "r²SCAN", "starting_structure": "a calculated one from the Alexandria database"}, "ground_state": {"method": "r²SCAN", "program": "dft", "energy_above_hull_meV_per_atom": 6, "magnetic_order": "none"}, "notes_on_the_results": {"notes": ["The plasma frequency is 8.09 eV along c, 7.97 along b and 7.64 along a, with a root mean square of 7.90. On their own k-mesh, these sums have 0.25 states per eV and atom at the Fermi level.", "The resistivity times λ is 9.87 × 10⁻¹⁶ Ω m² along c, 10.3 along b and 10.8 along a, with a harmonic mean of 10.3."]}, "run_times": {"this_property": ["r²SCAN single point with band energies, 63 runs (16 atoms, 150 k-points): from 29 s (bands at 55 k-points) to 3.8 min (bands at 484 k-points) on 16 vCPUs, summing to 2.2 h.", "BoltzTraP2, band interpolation and Boltzmann transport, 5 runs (16 atoms, 8 bands): from 13 s (324 irreducible k-points) to 39 s (2,184 irreducible k-points) on 4 vCPUs (AMD EPYC), summing to 96 s.", "BoltzTraP2, band interpolation and Boltzmann transport, 2 runs (16 atoms, 8 bands): 2.9 min (5,842 irreducible k-points) and 22 min (16,912 irreducible k-points) on 32 vCPUs.", "Together these used 49 vCPU-hours."]}}